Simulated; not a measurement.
{"formula": "SrBi4Si3O13", "space_group": "P6_3", "property": "electronic permittivity and Born charges", "method": {"name": "HSE06 perturbation theory, with the ions held, on the structure from r²SCAN", "program": "dft", "known_error": "In our tests of HSE06 on 19 crystals without moments, the electronic permittivity was typically 2% from the measured one, and at worst 35% too low."}, "notes": ["The indices and the reflectance, at normal incidence, hold well below the gap and above the vibrations, and the polarisability is by Clausius and Mossotti's relation. A single permittivity is a mean over directions, and the single index and the reflectance follow from the mean electronic permittivity. The principal indices are listed lowest first, and the birefringence is their spread.", "Tensors have x along a and y in the plane of a and b, and a Born tensor is that of the atom at its site's listed position, with a row for each direction of the field. An element's sites are numbered in the structure's order.", "The structure's stability wasn't tested in HSE06.", "The values leave out spin–orbit coupling.", "The remaining notes are on the crystal's structure and ground state.", "With spin–orbit coupling a gap in r²SCAN is usually too narrow, so it needn't be nearer the real one than the gap without."], "caution": "The crystal's structure or ground state is in some doubt; see the notes after the results.", "values": {"electronic_permittivity": 4.07, "refractive_index": 2.02, "principal_refractive_indices": [1.978, 2.035, 2.035], "birefringence": 0.058, "reflectance_below_the_gap": 0.114, "electronic_polarisability_Å3_per_formula_unit": 35.3, "electronic_permittivity_tensor": [[4.14, 0, 0], [0, 4.14, 0], [0, 0, 3.91]], "born_charges_e": [{"site": "Sr", "mean": 2.57, "tensor": [[2.4, 0.01, 0], [-0.01, 2.4, 0], [0, 0, 2.93]]}, {"site": "Bi1", "mean": 4.69, "tensor": [[4.4, -0.22, 0], [0.22, 4.4, 0], [0, 0, 5.27]]}, {"site": "Bi2", "mean": 4.38, "tensor": [[4.05, -0.31, -0.24], [-0.48, 4.82, -0.16], [-0.39, -0.29, 4.26]]}, {"site": "Si", "mean": 3.38, "tensor": [[3.73, -0.32, 0.03], [-0.07, 3.77, 0.42], [-0.53, -0.44, 2.63]]}, {"site": "O1", "mean": -2.57, "tensor": [[-3.39, -0.38, 0], [0.38, -3.39, 0], [0, 0, -0.93]]}, {"site": "O2", "mean": -2.44, "tensor": [[-1.86, 0.24, -0.7], [0.17, -2.03, 0.31], [-0.44, 0.24, -3.44]]}, {"site": "O3", "mean": -2.18, "tensor": [[-1.53, 0.12, 0.06], [0.12, -2.79, -0.18], [0.11, 0.05, -2.23]]}, {"site": "O4", "mean": -2.44, "tensor": [[-2.42, 0.64, 0.24], [0.43, -3.14, 0.33], [0.32, 0.48, -1.75]]}, {"site": "O5", "mean": -2.25, "tensor": [[-2.17, -0.58, -0.39], [-0.79, -2.69, -0.64], [-0.63, -0.68, -1.89]]}]}, "structure": {"cell": {"a": 9.671, "c": 7.227}, "sites": [["Sr", "2b", "1/3", "2/3", -0.0046], ["Bi", "2b", "1/3", "2/3", 0.4825], ["Bi", "6c", 0.0137, 0.2385, 0.7901], ["Si", "6c", 0.0231, 0.6214, 0.752], ["O", "2a", 0, 0, 0.3497], ["O", "6c", 0.0697, 0.7395, 0.5704], ["O", "6c", 0.0984, 0.7513, 0.9223], ["O", "6c", 0.1179, 0.5228, 0.7431], ["O", "6c", 0.1678, 0.4939, 0.2703]], "relaxed_in": "r²SCAN", "starting_structure": "a guess, made by putting other elements into another crystal's structure, and relaxing or resizing it with learned potentials"}, "ground_state": {"method": "r²SCAN", "program": "dft", "energy_above_hull_meV_per_atom": 7, "magnetic_order": "none"}, "notes_on_the_results": {"notes": ["The remaining notes are on the crystal's structure and ground state.", "The ground state's band edges weren't searched for again with spin–orbit coupling, so its gap with that may be too wide.", "Without spin–orbit coupling, a wide gap in r²SCAN of an oxide of Bi is typically within about 10% of the measured edge of absorption."]}, "run_times": {"this_property": ["HSE06 single point (42 atoms, 2×2×2 k-mesh): 23 s on 16 vCPUs (Intel Xeon).", "HSE06 DFPT permittivity and Born charges with their ground state (42 atoms, 2×2×2 k-mesh, further k-points of its own for the field's response): 3.2 min on 32 vCPUs (Intel Xeon).", "Together these used 1.8 vCPU-hours."]}}